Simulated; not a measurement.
{"material": "amorphous Ba₀.₆Y₀.₄O₁.₂ on SiGe₃", "family": "amorphous insulators on silicon, germanium and other cubic channels", "design": {"channel": "SiGe3", "host": "Ba", "guest": "Y", "share": 0.4, "nitrogen": 0}, "what": "one cell of amorphous Ba₀.₆Y₀.₄O₁.₂", "formula": "Ba24Y16O48", "method": "Quenched from the melt with the learned potential PET-MAD, which also gave the vibrations, and relaxed with its cell in r²SCAN (our DFT code). The gap with vibrations is from one snapshot, so its difference from the gap at rest is noisy. A gap is at Γ. It passes over one filled level for every 20 anions, and up to as many empty ones that are spread over fewer than ten atoms. The optical permittivity is from r²SCAN in VASP.", "check_against_measurements": {"summary": "This method failed its check, against internal photoemission from one group on 12 channels and photoemission from seven groups on silicon. Between channels, a change in the insulator's conduction edge over the channel's valence edge was 0.68 eV off (root mean square), where 0.5 was allowed and predicting no change gives 0.70. A change of insulator was 0.69 eV off for electrons, against 0.64, and 0.87 for holes, against 0.92. Without silica, both were about twice as far off as predicting no change. Against internal photoemission, the conduction edges of insulators other than silica lay 0.5 eV too low on silicon, on average, and 0.5 eV too high on germanium. Barriers for holes were 0.7 eV too high on average, and Al₂O₃'s and HfO₂'s on silicon 0.9 to 2.3 eV too high. Nine of the alloy channels weren't compared, SiGe among them. The channel's gap, which the barrier for electrons subtracts, is unchecked, as are the density, the permittivity and the bonds.", "properties": {}}, "caveats": ["By our own rule, a cell is partly crystallised if its cations' strongest Bragg peak is over half a perfect crystal's. Glassy ones have 0.15 to 0.4 of it, and some lie between.", "The hybrid's gaps of these glasses can miss those of real films by about 2 eV either way. Silica's is 9.9 eV against a measured 8.9 (Afanas'ev and Stesmans, 2000)."], "quench_ps": 13.8, "partly_crystallised": false, "density_g_cm3": 4.787, "optical_permittivity_zz": 3.479, "gap_ev": {"r2scan": 2.73, "hse06": 3.581, "dielectric_dependent_pbe0": 4.602, "dielectric_dependent_pbe0_with_vibrations": 4.397}, "cations": {"Ba": {"anions_around": 5.25, "median_bond_angstrom": 2.705}, "Y": {"anions_around": 5.25, "median_bond_angstrom": 2.23}}, "largest_force_left_ev_angstrom": 0.029, "structure_from_learned_potential": {"lattice_angstrom": [[12.474, 0.0, 0.0], [0.0, 12.474, 0.0], [0.0, 0.0, 12.474]], "sites_fractional": [["Y", 0.9283, 0.7616, 0.8811], ["O", 0.7256, 0.8416, 0.2458], ["Ba", 0.7272, 0.5914, 0.1215], ["Ba", 0.4744, 0.7273, 0.8804], ["O", 0.5647, 0.8229, 0.6867], ["Y", 0.9681, 0.3918, 0.2978], ["Ba", 0.942, 0.8131, 0.2253], ["O", 0.9946, 0.6259, 0.5212], ["O", 0.1869, 0.1515, 0.3516], ["O", 0.035, 0.9025, 0.8959], ["O", 0.3586, 0.5825, 0.7656], ["Y", 0.2642, 0.3012, 0.4266], ["O", 0.6717, 0.4974, 0.2984], ["O", 0.6186, 0.0408, 0.9109], ["O", 0.1046, 0.3792, 0.4036], ["Ba", 0.4651, 0.5146, 0.3663], ["O", 0.3402, 0.9021, 0.4666], ["O", 0.8742, 0.7263, 0.0395], ["Ba", 0.1334, 0.5856, 0.3624], ["Y", 0.7259, 0.0274, 0.2495], ["Y", 0.9871, 0.5784, 0.6926], ["Ba", 0.7261, 0.8912, 0.0221], ["Y", 0.2627, 0.5464, 0.6254], ["Y", 0.6958, 0.3331, 0.3328], ["O", 0.9347, 0.5577, 0.2622], ["O", 0.3668, 0.3421, 0.2989], ["O", 0.8558, 0.3114, 0.3981], ["O", 0.3708, 0.83, 0.1844], ["Ba", 0.5918, 0.8868, 0.4736], ["Ba", 0.7611, 0.2053, 0.5645], ["O", 0.1304, 0.4639, 0.7011], ["Ba", 0.809, 0.6179, 0.4383], ["O", 0.7639, 0.8014, 0.5164], ["O", 0.3565, 0.1558, 0.1474], ["Ba", 0.2575, 0.323, 0.1404], ["Ba", 0.5148, 0.0161, 0.7349], ["Ba", 0.7462, 0.4463, 0.7993], ["O", 0.7923, 0.4387, 0.9954], ["Ba", 0.3507, 0.7977, 0.6476], ["O", 0.1666, 0.9613, 0.7145], ["O", 0.594, 0.2954, 0.4626], ["O", 0.9637, 0.0978, 0.5874], ["O", 0.9141, 0.1225, 0.8574], ["Y", 0.9961, 0.9986, 0.7437], ["Ba", 0.0281, 0.3148, 0.6086], ["Y", 0.2017, 0.5983, 0.8638], ["O", 0.1638, 0.6889, 0.7064], ["O", 0.8277, 0.6648, 0.7556], ["O", 0.3882, 0.9137, 0.8389], ["O", 0.9859, 0.2992, 0.1545], ["O", 0.558, 0.9878, 0.204], ["Ba", 0.4725, 0.1609, 0.3071], ["Y", 0.8649, 0.9538, 0.5138], ["Ba", 0.9859, 0.1285, 0.338], ["Ba", 0.8033, 0.2519, 0.0534], ["Y", 0.2144, 0.8966, 0.8809], ["O", 0.6794, 0.239, 0.7492], ["O", 0.507, 0.7379, 0.3615], ["O", 0.3515, 0.1922, 0.5398], ["Y", 0.2586, 0.6891, 0.1215], ["O", 0.5859, 0.7357, 0.0531], ["O", 0.0247, 0.6122, 0.8699], ["O", 0.2746, 0.6695, 0.4938], ["Ba", 0.2153, 0.0488, 0.5312], ["O", 0.6825, 0.2065, 0.2147], ["O", 0.7486, 0.0477, 0.4161], ["O", 0.8893, 0.4319, 0.6682], ["Ba", 0.0217, 0.0722, 0.0188], ["Ba", 0.9862, 0.5217, 0.0454], ["Ba", 0.4408, 0.0245, 0.0274], ["Y", 0.7502, 0.0856, 0.8086], ["O", 0.2143, 0.0017, 0.0164], ["O", 0.8045, 0.8942, 0.8438], ["O", 0.1528, 0.7639, 0.2382], ["O", 0.2691, 0.7385, 0.9452], ["O", 0.7264, 0.0058, 0.653], ["O", 0.3212, 0.6053, 0.2591], ["Ba", 0.2363, 0.9877, 0.2158], ["Ba", 0.0924, 0.7983, 0.5484], ["O", 0.9318, 0.8661, 0.6571], ["Ba", 0.4773, 0.3145, 0.6233], ["Y", 0.7496, 0.8147, 0.6954], ["Y", 0.5502, 0.8108, 0.2065], ["Y", 0.3363, 0.7646, 0.355], ["O", 0.9918, 0.9325, 0.3967], ["O", 0.3452, 0.4293, 0.5258], ["O", 0.878, 0.0251, 0.1586], ["O", 0.1948, 0.5387, 0.0363]]}, "structure_after_r2scan": {"lattice_angstrom": [[12.667, 0.182, -0.354], [0.182, 11.907, -0.148], [-0.354, -0.148, 12.633]], "sites_fractional": [["Y", 0.9257, 0.767, 0.8704], ["O", 0.733, 0.8118, 0.2445], ["Ba", 0.7362, 0.5887, 0.1168], ["Ba", 0.4671, 0.7168, 0.8825], ["O", 0.558, 0.8197, 0.6994], ["Y", 0.9757, 0.3839, 0.2763], ["Ba", 0.9541, 0.8056, 0.2075], ["O", 0.9961, 0.6193, 0.5222], ["O", 0.1742, 0.1392, 0.3841], ["O", 0.0341, 0.9065, 0.8884], ["O", 0.357, 0.5564, 0.7666], ["Y", 0.2748, 0.299, 0.4204], ["O", 0.6834, 0.502, 0.2935], ["O", 0.6189, 0.0544, 0.9254], ["O", 0.1237, 0.3855, 0.3658], ["Ba", 0.4788, 0.5155, 0.3815], ["O", 0.3558, 0.9079, 0.468], ["O", 0.8797, 0.7214, 0.0252], ["Ba", 0.131, 0.5964, 0.3563], ["Y", 0.7321, 0.0096, 0.2591], ["Y", 0.9674, 0.567, 0.6842], ["Ba", 0.7201, 0.8833, 0.0244], ["Y", 0.2525, 0.55, 0.624], ["Y", 0.7152, 0.3364, 0.3432], ["O", 0.9458, 0.5575, 0.2348], ["O", 0.3836, 0.3435, 0.3114], ["O", 0.8818, 0.3105, 0.3948], ["O", 0.3756, 0.8326, 0.1876], ["Ba", 0.5711, 0.9092, 0.4836], ["Ba", 0.762, 0.2168, 0.5808], ["O", 0.1251, 0.4672, 0.6907], ["Ba", 0.8082, 0.6537, 0.4028], ["O", 0.739, 0.7997, 0.5247], ["O", 0.3618, 0.1598, 0.1594], ["Ba", 0.2919, 0.3671, 0.1401], ["Ba", 0.5076, 0.028, 0.7533], ["Ba", 0.7447, 0.4442, 0.7981], ["O", 0.7877, 0.4311, 0.9896], ["Ba", 0.3608, 0.7969, 0.6453], ["O", 0.1571, 0.9847, 0.7188], ["O", 0.6091, 0.3274, 0.4675], ["O", 0.95, 0.0973, 0.5816], ["O", 0.9035, 0.1279, 0.8584], ["Y", 0.9919, 0.0126, 0.7434], ["Ba", 0.028, 0.3163, 0.5709], ["Y", 0.2015, 0.5947, 0.8578], ["O", 0.1912, 0.715, 0.7198], ["O", 0.819, 0.6534, 0.7525], ["O", 0.3818, 0.9177, 0.8384], ["O", 0.9751, 0.2821, 0.1371], ["O", 0.5679, 0.9773, 0.2111], ["Ba", 0.4967, 0.164, 0.3165], ["Y", 0.8434, 0.9471, 0.5254], ["Ba", 0.9797, 0.1042, 0.3535], ["Ba", 0.7828, 0.2363, 0.0571], ["Y", 0.2108, 0.8961, 0.8724], ["O", 0.6626, 0.2417, 0.7499], ["O", 0.5067, 0.7382, 0.3684], ["O", 0.3842, 0.1881, 0.5303], ["Y", 0.261, 0.6962, 0.1189], ["O", 0.5785, 0.7282, 0.0538], ["O", 0.027, 0.6126, 0.8525], ["O", 0.2687, 0.679, 0.4922], ["Ba", 0.2429, 0.0548, 0.5514], ["O", 0.6879, 0.2018, 0.2285], ["O", 0.7308, 0.0504, 0.4235], ["O", 0.8845, 0.41, 0.6635], ["Ba", 0.0201, 0.0775, 0.0226], ["Ba", 0.9855, 0.5087, 0.0226], ["Ba", 0.4356, 0.0173, 0.0375], ["Y", 0.7435, 0.0815, 0.8152], ["O", 0.2134, 0.0016, 0.0154], ["O", 0.7882, 0.8931, 0.8483], ["O", 0.1653, 0.7801, 0.2405], ["O", 0.2753, 0.7355, 0.9477], ["O", 0.7171, 0.006, 0.6567], ["O", 0.3256, 0.5962, 0.2503], ["Ba", 0.2417, 0.0079, 0.2163], ["Ba", 0.0848, 0.8044, 0.5601], ["O", 0.9235, 0.8624, 0.6704], ["Ba", 0.4863, 0.3299, 0.6275], ["Y", 0.7329, 0.8084, 0.6981], ["Y", 0.5514, 0.7963, 0.2133], ["Y", 0.3356, 0.7679, 0.3536], ["O", 0.9493, 0.898, 0.4018], ["O", 0.3361, 0.4317, 0.526], ["O", 0.873, 0.0132, 0.1598], ["O", 0.1951, 0.5374, 0.0308]]}, "run_times": ["r²SCAN and HSE06 on the channel's crystal in our DFT code (8 atoms): 227 s on 16 vCPUs (AMD EPYC).", "melt, quench and vibrations of the glass with PET-MAD, 6 runs (88 atoms): 1,200 to 1,798 s each on 4 vCPUs (AMD EPYC).", "r²SCAN relaxation of the glass in our DFT code, 6 runs (88 atoms): 262 to 971 s each on 16 vCPUs (AMD EPYC, Intel Xeon).", "levels of the glass in our DFT code, once with HSE06 and twice with dielectric-dependent PBE0, 6 runs (88 atoms): 263 to 503 s each on 16 vCPUs (AMD EPYC, Intel Xeon).", "melt and quench of the insulator on the channel with PET-MAD, 10 runs (214 atoms): 664 to 1,320 s each on 16 vCPUs (AMD EPYC, Intel Xeon).", "r²SCAN relaxation of the stack in our DFT code, 10 runs (214 atoms): 333 to 560 s each on 16 vCPUs (AMD EPYC, Intel Xeon)."]}